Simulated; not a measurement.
{"formula": "LaMgAgZn", "space_group": "F-43m", "property": "Bader charges", "method": {"name": "r²SCAN, with Bader's analysis of the density", "program": "our DFT code", "known_error": "In our tests on over 100 crystals, our DFT code's and VASP's mean charges of an element differed by 0.01 e in the median, and by about 0.3 e at most, in perchlorates, where our DFT code's match a calculation with all the electrons."}, "notes": ["A Bader charge is not an oxidation state: in a salt it's usually smaller, and in an alloy it also counts how the atoms share the space.", "Our own script averages the atoms' charges, and gives any maximum of the density on a bond between two like atoms of a non-metal or metalloid to those atoms.", "Electrons between the atoms, as in an electride, count as an atom's unless the density has a maximum there."], "structure": {"cell": {"a": 7.148}, "sites": [["La", "4a", 0, 0, 0], ["Mg", "4b", 0.5, 0.5, 0.5], ["Ag", "4c", 0.25, 0.25, 0.25], ["Zn", "4d", 0.75, 0.75, 0.75]], "relaxed_in": "r²SCAN", "starting_structure": "a calculated one from the Alexandria database"}, "values": {"mean_charges_e": {"La": 1.28, "Mg": 1.37, "Ag": -1.46, "Zn": -1.19}, "mean_basin_volumes_Å3": {"La": 23.2, "Mg": 8.6, "Ag": 31.2, "Zn": 28.2}}, "ground_state": {"method": "r²SCAN", "program": "our DFT code", "energy_above_hull_meV_per_atom": 5, "magnetic_order": "none"}, "run_times": {"this_property": ["Our DFT code, r²SCAN single point with Bader charges (4 atoms, 13×13×13 k-mesh): 15 s on 4 vCPUs (AMD EPYC)."]}}